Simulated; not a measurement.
{"formula": "Ca2Pt2ZnAl", "space_group": "Ibam", "property": "electric field gradients and quadrupole couplings", "method": {"name": "r²SCAN", "program": "dft", "known_error": "In our tests on 74 crystals, 83 quadrupole couplings of various elements lay typically 10% from the measured ones, and within 25% four times in five, though small ones can be far off."}, "notes": ["Spin–orbit coupling is left out, which can move the gradients at and beside Pt. In our tests it moved some heavy elements' by next to nothing, and Bi's in Bi₂Se₃ by over half."], "caution": "Some of these results are doubtful; see the notes after them.", "structure": {"cell": {"a": 5.958, "b": 13.931, "c": 5.998}, "sites": [["Ca", "8j", 0.2424, 0.174, 0], ["Pt", "8j", 0.2371, 0.3979, 0], ["Zn", "4a", 0, 0, 0.25], ["Al", "4b", 0.5, 0, 0.25]], "relaxed_in": "r²SCAN", "starting_structure": "a calculated one from the Alexandria database"}, "values": {"sites": null}, "ground_state": {"method": "r²SCAN", "program": "dft", "energy_above_hull_meV_per_atom": 29, "magnetic_order": "none"}, "notes_on_the_results": {"notes": ["The gradients are for atoms at rest. Vzz is the tensor's principal value of largest size, in 10²¹ V/m², and η its asymmetry. None is given as a value, since a gradient at Pt didn't settle.", "The gradient at Pt didn't settle, since its Vzz of about +1.42 changes by 0.60 on a coarser mesh of k-points.", "Vzz at other sites: Ca +0.58, Zn +1.24, Al +0.80.", "At another element's site that isn't called unsure, a coarser mesh of k-points may change the gradient by up to a quarter, or by 0.04 × 10²¹ V/m² where it is small."]}, "run_times": {"this_property": ["r²SCAN single point with electric field gradients, 2 runs (12 atoms, 800 eV cutoff): 20 s (432 k-points) and 57 s (864 k-points) on 16 vCPUs."]}}